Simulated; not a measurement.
{"formula": "Mg2HgTe3", "space_group": "Cc", "property": "self-trapping of a carrier as a small polaron", "of": {"carrier": "hole"}, "method": {"name": "r²SCAN+rVV10 supercell at one k-point, searched from several distortions in PBEsol, with the carrier's self-interaction avoided by taking its energy from an orbital of the distorted, neutral cell and its forces from a run with a twentieth of it", "program": "VASP 6.6.1, with our DFT code for the permittivities", "known_error": "In 34 cases in oxides and halides, of which only three were free holes, it agreed with measurement on whether a carrier traps itself."}, "notes": ["A starting distortion around a single atom was calculated for Te, and for no other element.", "Only a few of the crystal's bonds and sites were distorted, so a trap elsewhere isn't ruled out.", "The values leave out spin–orbit coupling.", "The remaining notes are on the crystal's structure and ground state.", "The gap in r²SCAN+rVV10 is typically 20 to 30% too narrow, by our tests.", "With spin–orbit coupling a gap in r²SCAN+rVV10 is usually too narrow, so it needn't be nearer the real one than the gap without."], "structure": {"cell": {"a": 7.917, "b": 13.709, "c": 7.936, "beta": 109.59}, "sites": [["Mg", "4a", 0, 0.0827, 0], ["Mg", "4a", 0.0044, 0.2496, 0.5006], ["Hg", "4a", 0.0025, 0.4159, 0.9991], ["Te", "4a", 0.3739, 0.0854, 0.1207], ["Te", "4a", 0.3771, 0.253, 0.6286], ["Te", "4a", 0.3832, 0.4161, 0.128]], "relaxed_in": "r²SCAN+rVV10", "starting_structure": "a calculated one from the Alexandria database"}, "values": {"trapping_energy_eV": 0.0}, "ground_state": {"method": "r²SCAN+rVV10", "program": "our DFT code", "energy_above_hull_meV_per_atom": 12, "magnetic_order": "none"}, "notes_on_the_results": {"notes": ["The supercell has 48 atoms, and its images lie 12.1 Å apart. In that cell, at one mean-value k-point, away from Γ, VASP relaxed five starting distortions with PBEsol, in which none bound the hole, and then the likeliest of them with r²SCAN+rVV10. In r²SCAN+rVV10, at that k-point, the undistorted cell's highest filled orbital is 85% on Te and 13% on Hg, counting only what lies within spheres about the atoms.", "No self-trapped hole was found. From the likeliest starting structure it spread too far to count as localised in both functionals, even when the forces that it exerts on the atoms were artificially increased. So the trapping energy is given as 0. A large polaron, wider than the cell, isn't ruled out."]}, "run_times": {"this_property": ["Our DFT code, r²SCAN single point, 2 runs (12 atoms): 13 s (3×3×3 k-mesh) and 30 s (96 k-points) on 4 vCPUs (AMD EPYC).", "Our DFT code, r²SCAN single point with band energies (12 atoms, 3×3×3 k-mesh, bands at 80 k-points): 18 s on 16 vCPUs (AMD EPYC).", "Our DFT code, r²SCAN single point with band energies, 3 runs (12 atoms, 3×3×3 k-mesh): from 15 s (bands at 8 k-points) to 20 s (bands at 19 k-points) on 4 vCPUs (AMD EPYC), summing to 51 s.", "Our DFT code, r²SCAN DFPT Γ-point phonons, permittivity and Born charges with their ground state (12 atoms, 36 k-points, 6×6×6 k-mesh for the density and further k-points of its own for the field's response): 3.6 min on 16 vCPUs (AMD EPYC)."]}}